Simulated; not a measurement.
{"formula": "Bi6O5F8", "space_group": "P1", "property": "refractive index and optical absorption", "method": {"name": "r²SCAN with spin–orbit coupling, by independent particles, with the shift that would give HSE06's gap without the coupling, and without excitons, local fields or phonons", "program": "dft", "known_error": "In our tests it missed 15 measured gaps of compounds of Tl, Pb or Bi by 0.4 eV on average, mostly too low, and eight refractive indices were 4% too high."}, "notes": ["Each transition is smeared by 0.1 eV, which limits how well an onset is placed.", "The remaining notes are on the crystal's structure and ground state.", "With spin–orbit coupling a gap in r²SCAN is usually too narrow, so it needn't be nearer the real one than the gap without."], "caution": "The crystal's structure or ground state is in some doubt; see the notes after the results.", "values": {"refractive_index_at_long_wavelengths": 2.12, "electronic_permittivity": 4.51, "refractive_index_at_589_nm": 2.2, "refractive_index_at_589_nm_by_polarisation": {"nearly perpendicular to the ac plane": 2.14, "at 21° from a": 2.22, "at 22° from c": 2.24}, "birefringence_at_long_wavelengths": 0.089, "birefringence_at_589_nm": 0.104, "abbe_number": 21, "onset_of_direct_absorption_at_1_per_μm_eV": 3.94, "onset_above_band_gap_eV": 0.31, "onset_of_direct_absorption_at_10_per_μm_eV": 4.55, "direct_absorption_at_589_nm_per_μm": 0, "efficiency_of_an_ideal_solar_cell_0.5_μm_thick_by_direct_absorption_percent": 0.1}, "structure": {"cell": {"a": 3.994, "b": 5.836, "c": 12.158, "alpha": 90.25, "beta": 89.66, "gamma": 89.68}, "sites": [["Bi", "1a", 0, 0, 0], ["Bi", "1a", 0.005, 0.0156, 0.6787], ["Bi", "1a", 0.0687, 0.0178, 0.369], ["Bi", "1a", 0.4905, 0.4674, 0.1795], ["Bi", "1a", 0.4977, 0.4276, 0.8452], ["Bi", "1a", 0.5098, 0.4491, 0.5134], ["O", "1a", 0.4715, 0.2861, 0.3489], ["O", "1a", 0.4935, 0.2109, 0.0037], ["O", "1a", 0.4982, 0.2113, 0.6911], ["O", "1a", 0.9868, 0.2353, 0.5282], ["O", "1a", 0.9977, 0.2175, 0.8424], ["F", "1a", 0.0022, 0.7349, 0.8573], ["F", "1a", 0.4523, 0.9198, 0.4918], ["F", "1a", 0.4841, 0.8064, 0.2755], ["F", "1a", 0.4941, 0.7233, 0.0201], ["F", "1a", 0.5174, 0.703, 0.6895], ["F", "1a", 0.9758, 0.638, 0.4332], ["F", "1a", 0.9923, 0.6485, 0.1603], ["F", "1a", 0.9999, 0.1963, 0.1788]], "relaxed_in": "r²SCAN", "starting_structure": "a calculated one from the Alexandria database"}, "ground_state": {"method": "r²SCAN", "program": "dft", "energy_above_hull_meV_per_atom": 44, "magnetic_order": "none"}, "notes_on_the_results": {"notes": ["Every transition is moved up by 0.78 eV, which without the coupling would make the least direct gap 4.24 eV, as in HSE06. The coupling narrows r²SCAN's least direct gap by 0.52 eV, to 2.94 eV, which the shift makes 3.72 eV. It narrows r²SCAN's band gap by 0.53 eV, and the same change turns the 4.16 eV in HSE06 into 3.63 eV.", "Some polarisation reaches 1 per μm at 3.89 eV, and at 4.14 eV all of them do, a spread of 0.25 eV. The first polarisation lies at 13° from b and the last nearly perpendicular to the ab plane, 81° apart.", "Up to 11 eV, the mean ε₂, smoothed by 0.1 eV, has peaks of 6.7 at 5.5 eV, 6.0 at 7.5 eV and 5.2 at 9.0 eV.", "Without the coupling, by the same functional and shift, absorption would reach 1 per μm at 4.51 eV, which is 0.35 eV above its band gap of 4.16 eV; the spread between polarisations would be 0.42 eV; the index at 589 nm would be 2.12; the Abbe number would be 27.4; a film's efficiency would be 0.0%.", "The remaining notes are on the crystal's structure and ground state.", "Another structure of this formula, one from the Materials Project in space group P2_1/c, lies 10 meV per atom below the crystal.", "Without spin–orbit coupling, a wide gap in r²SCAN of an oxide of Bi is typically within about 10% of the measured edge of absorption."]}, "run_times": {"this_property": ["r²SCAN single point (19 atoms, 32 k-points): 29 s on 4 vCPUs (Intel Xeon).", "r²SCAN single point (19 atoms, 140 k-points): 20 s on 16 vCPUs (Intel Xeon).", "HSE06 single point with band energies (19 atoms, 24 k-points, bands at 5 k-points): 83 s on 16 vCPUs (Intel Xeon).", "r²SCAN+SOC single point with band energies (19 atoms, 32 k-points, with a search for the band edges over many further k-points): 99 s on 16 vCPUs (Intel Xeon).", "r²SCAN+SOC single point with independent-particle optics (19 atoms, 70 k-points, 560-point k-mesh for the optics, 296 bands): 17 min on 16 vCPUs (Intel Xeon).", "r²SCAN single point with independent-particle optics, 2 runs (19 atoms, 148 bands): 20 s (60 k-points, 30-point k-mesh for the optics, k·p interpolation between the k-points) and 3.9 min (70 k-points, 560-point k-mesh for the optics) on 16 vCPUs.", "Together these used 6.6 vCPU-hours."]}}